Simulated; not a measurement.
{"formula": "CoZn", "space_group": "P4/nmm", "property": "electric field gradients and quadrupole couplings", "method": {"name": "r²SCAN", "program": "dft", "known_error": "In our tests on 74 crystals, none a known magnet or with a U, 83 quadrupole couplings lay typically 10% from the measured ones, but small ones can be far off, and in four salts with nearly degenerate d orbitals Fe's Mössbauer splittings were mostly 1.6 to 3 times too large."}, "notes": ["The gradients are for atoms at rest. Vzz is the tensor's principal value of largest size. A coupling is the size of eQVzz/h, for the isotope's tabulated quadrupole moment Q (Stone, IAEA, INDC(NDS)-0833, 2021).", "The gradients are those of the magnetic state, whose order, uneven filling of the orbitals or slight distortion can give a site a gradient or an asymmetry that the structure's symmetry forbids. Where it makes a site's atoms differ, the largest is given. An NQR line leaves out the hyperfine field of that order, which would split it.", "The remaining notes are on the crystal's structure and ground state.", "r²SCAN puts the magnetic metals Cr, Fe and Co too low in energy beside many of their compounds, so one that has been made can seem unstable, most of all where that element is among its competing phases.", "r²SCAN can give a metal moments that are too large, or that the real one lacks, and can choose the wrong order."], "caution": "Some of these results are doubtful; see the notes after them.", "structure": {"origin_choice": 2, "cell": {"a": 2.771, "c": 6.366}, "sites": [["Co", "2c", 0.25, 0.25, 0.1026], ["Zn", "2c", 0.25, 0.25, 0.6429]], "relaxed_in": "r²SCAN", "starting_structure": "a calculated one from the Alexandria database"}, "values": {"sites": {"Co": {"Vzz_1e21_V_per_m2": 1.3, "asymmetry": 0.0, "Vzz_axis": "along c", "isotope": "59Co", "quadrupole_coupling_size_MHz": 13.2, "highest_NQR_line_MHz": 2.83}, "Zn": {"Vzz_1e21_V_per_m2": 0.29, "asymmetry": 0.0, "isotope": "67Zn", "quadrupole_coupling_size_MHz": 0.869, "highest_NQR_line_MHz": 0.261}}}, "ground_state": {"method": "r²SCAN", "program": "dft", "energy_above_hull_meV_per_atom": 59, "magnetic_order": "ferromagnetic"}, "notes_on_the_results": {"notes": ["By Löwdin's projections, Co's d orbitals hold 7.85 electrons, and dxy + dx²−y² − (dxz + dyz)/2 − dz² is −0.04, with z along the axis of Vzz. These counts move charge from anions to cations, so they compare only between sites with like neighbours, and to about 0.03 electron. A positive imbalance makes Vzz more positive, but uneven p orbitals, which aren't counted, often outweigh it.", "At Zn, a coarser mesh of k-points may change the gradient by up to a quarter, or by 0.04 × 10²¹ V/m² where it is small."]}, "run_times": {"this_property": ["r²SCAN single point with electric field gradients, 2 runs (4 atoms, spin-polarised): 31 s (7,938 k-points) and 73 s (20,184 k-points) on 16 vCPUs (AMD EPYC).", "r²SCAN single point (4 atoms, 4,332 k-points, spin-polarised): 66 s on 4 vCPUs (AMD EPYC).", "Together these used 32 vCPU-minutes."]}}